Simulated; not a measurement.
{"formula": "Bi2Si2O7", "space_group": "C2/m", "property": "point defect", "of": {"defect": "interstitial O"}, "method": {"name": "DD-RSH-CAM supercell at one k-point, with the atoms held where r²SCAN left them after a search in PBEsol, and corrected for its size", "program": "VASP 6.6.1, with our DFT code for the band gap and the permittivities, and pydefect 0.10.1 for the correction"}, "notes": ["Charges from +2 to −2 were calculated, in a supercell of 88 atoms whose images lie 10.8 Å apart. There, at one mean-value k-point, away from Γ, VASP relaxed 15 defect structures with PBEsol, and then, with r²SCAN, the best at each charge that the defect held. A relaxation stops, often at its first step in the second functional, once it is predicted to gain under 4 meV more in the first or 8 meV in the second, and that gain is counted. One that runs out of steps may have up to 50 meV left. The size correction (after Kumagai and Oba) uses a static permittivity of 11 to 26 by axis.", "Each charge's spin was chosen at a k-point that splits degenerate levels, and in PBEsol unless another came close there, so a higher one may be the true one. Only its likeliest places were calculated, so a lower one may have been missed. Only the nearest neighbours are listed, so longer bonds may be left out.", "In our tests on nine oxides of Zn, Cd or main-group metals, DD-RSH-CAM's gap was always wider than the measured one, by 0.7 eV on average. So this gap may be too wide, and levels may lie nearer one edge or both than is given.", "The remaining notes are on the crystal's structure and ground state.", "With spin–orbit coupling a gap in r²SCAN is usually too narrow, so it needn't be nearer the real one than the gap without."], "caution": "Some of these results are doubtful; see the notes after them.", "values": {"host_band_gap_eV": 4.51, "stable_charges": [1, 0, -2], "further_charges_may_be_stable": true, "transition_levels": [{"charges": "+1/0", "above_valence_band_eV": 0.7, "below_conduction_band_eV": 3.82}, {"charges": "0/-2", "above_valence_band_eV": 2.12, "below_conduction_band_eV": 2.4}]}, "structure": {"cell": {"a": 7.093, "b": 9.271, "c": 4.714, "beta": 99.98}, "sites": [["Bi", "4g", 0, 0.306, 0], ["Si", "4i", 0.2185, 0, 0.4285], ["O", "2c", 0, 0, 0.5], ["O", "4i", 0.3692, 0, 0.7355], ["O", "8j", 0.2503, 0.1455, 0.251]], "relaxed_in": "r²SCAN", "starting_structure": "a calculated one, made by putting other elements into a structure from the Materials Project or the Crystallography Open Database and relaxing it with the learned potential PET-OMat"}, "ground_state": {"method": "r²SCAN", "program": "our DFT code", "energy_above_hull_meV_per_atom": 53, "magnetic_order": "none"}, "notes_on_the_results": {"notes": ["VASP then ran DD-RSH-CAM on five of the defect's structures and on the perfect cell, with the atoms held. Those are the states that were stable in r²SCAN or might become so, and the hybrid hasn't tested any other charge. The valence-band top is the perfect cell's highest level, moved by r²SCAN's step from its k-point to the true top, and the gap of 4.5 eV is DD-RSH-CAM's by our DFT code. These values leave out spin–orbit coupling, which narrows the ground state's gap by 0.46 eV. DD-RSH-CAM's share of exact exchange falls from 100% at short range to 25% at long range, which is the inverse of the crystal's electronic permittivity, and is half way between at 0.4 Å.", "As the Fermi level rises through the gap, the defect's charge goes from +1 to 0, then −2. (+1/0) lies 0.70 eV above the valence-band top and 3.82 eV below the conduction-band bottom. (0/−2) lies 2.12 eV above the valence-band top and 2.40 eV below the conduction-band bottom. It takes more than one electron at once, but there the charge −1 lies 0.02 eV higher, so near that a negative U isn't shown.", "Counting from the valence-band top, the study from r²SCAN's energies, in HSE06's gap of 3.5 eV, has (+1/0) at 0.36 eV; (0/−1) at 1.26 eV; (−1/−2) at 1.27 eV. That puts (+1/0) 3.12 eV, (0/−1) 2.22 eV and (−1/−2) 2.22 eV below HSE06's conduction-band bottom.", "At a charge of −2, it has 2 Bi at 2.07 Å. At a charge of 0, it has 1 O at 1.47 Å, and 2 O atoms have moved 0.8 Å away from it. At a charge of +1, with one unpaired electron and 46% of the atoms' spin on one O, it has 1 O at 1.42 Å, and 2 O atoms have moved 0.8 Å away from it.", "At a charge of +1, DD-RSH-CAM leaves a force of 2.3 eV/Å, net of any in the perfect cell, on an atom, so that state might gain up to some tenths of an eV by relaxing.", "The remaining notes are on the crystal's structure and ground state.", "Without spin–orbit coupling, a wide gap in r²SCAN of an oxide of Bi is typically within about 10% of the measured edge of absorption."], "on_the_method": {"known_error": "This sort of defect wasn't checked systematically, but donors' levels deeper than 0.1 eV were 0.4 eV from measured ones on average, and anion vacancies' 0.2 eV."}}, "run_times": {"this_property": ["Our DFT code, r²SCAN DFPT permittivity and Born charges with their ground state (11 atoms, 96 k-points, further k-points of its own for the field's response): 9 s on 16 vCPUs (AMD EPYC).", "Our DFT code, RPA@r²SCAN dielectric matrix at one q-point with its ground state (11 atoms, 3 k-points, 637 empty bands, 150 eV screening cutoff): 7 s on 16 vCPUs (AMD EPYC).", "Our DFT code, DD-RSH-CAM single point (11 atoms, 75 k-points): 38 s on 16 vCPUs (Intel Xeon).", "Our DFT code, DD-RSH-CAM's screened stand-in single point with band energies (11 atoms, 75 k-points, bands at 2 k-points): 64 s on 16 vCPUs (AMD EPYC).", "Our DFT code, r²SCAN single point (11 atoms, 75 k-points): 6 s on 4 vCPUs (Intel Xeon 6975P-C).", "Our DFT code, HSE06 single point with band energies (11 atoms, 75 k-points, bands at 2 k-points): 27 s on 16 vCPUs (AMD EPYC).", "Our DFT code, r²SCAN single point with band energies (11 atoms, 128 k-points, bands at 4 k-points): 7 s on 4 vCPUs (Intel Xeon 6975P-C).", "Our DFT code, r²SCAN DFPT Γ-point phonons, permittivity and Born charges with their ground state (11 atoms, 96 k-points, further k-points of its own for the field's response): 25 s on 16 vCPUs (AMD EPYC).", "pydefect, finite-size charge corrections, 18 runs: 2 to 3 s each on 4 vCPUs, summing to 38 s.", "Its runs, timed or not, include those on the perfect crystal, and the semilocal search for the defect's structures."]}}